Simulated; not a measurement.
{"formula": "BaSi2O5", "space_group": "Pnma", "property": "core-level shift in X-ray photoemission", "of": {"line": "Ba 3d", "reference": "barium, in space group 229"}, "method": {"name": "r²SCAN without spin–orbit coupling, with a core electron taken out of one atom in a supercell of 64 atoms, and the valence electrons relaxed (ΔSCF). Our own script subtracts the reference crystal's result", "program": "VASP 6.6.1, with our DFT code and pydefect 0.10.1 for a charged supercell's images", "known_error": "In our tests on 16 lines of oxides with a gap, 11 shifts were 0.4 to 1.5 eV above the measured ones, by 1.1 on average, and the others, which were Ti's and those of the narrow-gap Bi₂O₂Se, were up to 0.8 below them."}, "notes": ["The hole leaves the supercell charged. The screening part includes a correction of +0.73 eV for its periodic images, with the electrons' permittivity of 2.6 to 2.7 that our DFT code gives in r²SCAN.", "Counted from the valence band's top, as the known error's measurements of such crystals are too, a shift tells as much of that top as of the atom's charge. Counted from the Fermi level, as most spectra are, the line would lie higher by up to that top's real distance from the conduction band. The top is r²SCAN's, whose error differs between kinds of state, so a small shift between two crystals with unlike tops may be the functional's.", "A positive shift is a higher binding energy than the reference's. The initial-state part is from the level's depth in the ground state, and the screening part is positive where the hole is screened less well than in the reference. Satellites, vibrations and surfaces are left out.", "The level's depth is from the crystal's own cell, and the screening part from two runs of the supercell with the same settings, with the hole and without. There the hole's atom is a species of its own, and the others may have softer PAW files.", "The reference was calculated at its measured structure.", "The remaining notes are on the crystal's structure and ground state.", "The gap in r²SCAN is typically 20 to 30% too narrow, by our tests."], "structure": {"cell": {"a": 13.557, "b": 7.7, "c": 4.633}, "sites": [["Ba", "4c", 0.0437, 0.25, 0.2152], ["Si", "8d", 0.1834, 0.5481, 0.6378], ["O", "4c", 0.3384, 0.25, 0.0448], ["O", "8d", 0.0865, 0.0375, 0.7619], ["O", "8d", 0.219, 0.0541, 0.3459]], "relaxed_in": "r²SCAN", "starting_structure": "a measured one from the Crystallography Open Database"}, "values": {"binding_energy_from_the_valence_band_top_eV": 778.08, "binding_energy_shift_eV": -2.42, "initial_state_part_eV": -4.94, "screening_part_eV": 2.52, "counted_from": "the valence band's top", "reference_counted_from": "the Fermi level"}, "ground_state": {"method": "r²SCAN", "program": "our DFT code", "energy_above_hull_meV_per_atom": 0, "magnetic_order": "none"}, "run_times": {"this_property": ["Our DFT code, r²SCAN DFPT permittivity and Born charges with their ground state (32 atoms, 24 k-points): 30 s on one H100 GPU.", "pydefect, image-charge correction: 2 s on 4 vCPUs (AMD EPYC).", "Its runs, timed or not, include those on its reference."]}}